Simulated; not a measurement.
{"title": "Selective deposition: binding and first reactions of Si(nPr)(OMe)₃ [trimethoxy(propyl)silane] on amorphous TiO₂ with 4.1 OH per nm²", "notation": "A star marks what is bound to the surface. nPr is propyl and OMe is methoxo.", "series": [{"series": "Selective deposition: Si(nPr)(OMe)₃ [trimethoxy(propyl)silane] on each surface", "what_changes": "the surface"}, {"series": "Selective deposition: each inhibitor on amorphous TiO₂ with 4.1 OH per nm²", "what_changes": "the inhibitor"}], "method": {"slab": "The slab is a free film of fixed area, which a learned potential quenched from the melt and r²SCAN+rVV10 relaxed. Its lower part is held, and its back is bare. r²SCAN+rVV10 chose the places of three split water molecules on top, and found none of the potential's annealed forms lower. For this record DFT relaxed all but the 47 held atoms of the slab's 117 (Ti₃₆H₆O₇₅), in a periodic cell of 13.00 by 13.00 Å at 120° (1.46 nm²) that is 35 Å high.", "dft": "Plane-wave PAW DFT, with a cutoff of 540 eV (around which the plane waves fade out), the Γ point alone, Gaussian smearing of 0.01 eV and a dipole correction. Each gas is one molecule in a box, at the same cutoff. Structures were converged on r²SCAN+rVV10's own forces, to 0.03 eV/Å unless a doubt says otherwise, by our optimiser, in which a learned potential only chooses the next point. Each energy is then a single point with a search for lower electronic states, magnetic ones included. The values in HSE06-D3(BJ), optB88-vdW, rev-vdW-DF2 and ωB97M-V are such single points on r²SCAN+rVV10's structures, and not those methods' own minima or saddles.", "search_for_poses": "Poses of the whole molecule were proposed by the learned potential PET-MAD-S 1.6.0 and another learned potential, from 240 starts and by brief heating. DFT relaxed 7 of the lowest. The bound state is the lowest that stayed whole, of those and of the reactions' own starts, and a lower one may exist.", "search_for_reactions": "The sorts of reaction were chosen by rule, from the molecule's groups and the face's sites. Each was searched with the potential PET-MAD (PET-MAD-S 1.6, learned from r²SCAN without spin), with D3(BJ) added, from many docked starts at a few sites of each kind and from the lowest poses, by climbing from half-made bonds and by driving them. A second search with a learned potential proposed further paths. DFT followed the likeliest paths of the likeliest sorts, going by their tops and by how firmly their products are held. A product is its own path's, and a lower one may lie at another site. A saddle has a negative curvature in DFT, and was followed down on both sides. No barrier was searched for between the gas, the bound state and a path's own start. A lower path, or another reaction altogether, may exist.", "warnings": "The optimiser's points go through the program's interface for dynamics, which can warn of a trajectory's energy whenever the search jumps to an unrelated structure. A real change of electronic state at a given structure shows against its single point, and is then listed as a doubt.", "states": "All of these are r²SCAN+rVV10's, unless a key names another method. An atom's number is its place in the cell, and a bonded neighbour is any atom within about 1.3 times the sum of the covalent radii, which at a saddle can be a mere contact. Energies count from the surface before the step, with any arriving gas far away. An imaginary wavenumber is from DFT's curvature along a direction that the optimiser's model gave, so its size is a lower limit. A slab's gap and edges are those of the whole thin slab at its k-points, surface states and underside included, so they aren't the material's own. Where a molecule has no bound empty level, its LUMO is a state of its box. The dipole is the whole cell's, and is positive where its positive end is on top. Lists of vibrations hold the other atoms still, and so can give a smaller imaginary one. Positions are those of the molecule and the atoms that hold it, with the vacuum along +z."}, "known_errors": ["This method's transition states missed our check against measurements: r²SCAN+rVV10 put 18 of 19, mostly of small molecules on silicon and metals, lower against the gas than experiments do, and was off by 0.38 eV on average (76% of their mean size, or 3.7 decades in a rate at 250 °C), and rev-vdW-DF2 by 0.30 eV (59%). A second check judged r²SCAN+rVV10's mean errors by pass marks that we fixed beforehand. Its measurements are mostly of small molecules, and its desorptions mostly of weakly bound ones, near 200 K. The 55 free-energy barriers to desorption from metals were 22% off, mostly too high, which passes, but is no better than guessing one value for all (rev-vdW-DF2 was 30% off, mostly too low, and misses). Without Au and Ag r²SCAN+rVV10's error is 32%, which would miss. The 31 on bare oxides and graphite were 18% off, which passes (rev-vdW-DF2 was 29% off, and misses). The 20 prefactors of desorption were 1.5 decades off, mostly too high, which only just passes, but is no better than guessing one value for all. The 16 free-energy barriers to a first reaction on metals were 26% off, mostly too low, which misses (rev-vdW-DF2 was 26% off, mostly too low, and misses). The 14 free-energy barriers to a layer's decomposition on metals were 51% off, mostly too high, which misses, and is no better than guessing one value for all (rev-vdW-DF2 was 50% off, and misses). The worst was four times too high, in a perfect layer that left its fragments no free site, and 3 more layers gave no value. The 10 chances that a precursor reacts at a collision were 4.2 decades off, too high in 8, which misses, and is no better than guessing one value for all (rev-vdW-DF2 was 4.0 decades off, too high in 8, and misses). About half of those references are our estimates from the dose that saturates a face, whereas the calculation is for its best site. The 12 chances that H₂ or CH₄ reacts at a collision with a metal were 1.6 decades off, too high in 12, which passes (rev-vdW-DF2 was 1.0 decades off, too high in 10, and passes). The 43 full layers' densities were 27% off, which misses. On metals the outcome was right for 42 of 43 molecules that react on heating, and 18 of 27 that leave whole, which misses. Another 5 of its slowest cases hadn't ended. No rate was checked for a precursor of Mo, Ru or Hf, on a native oxide, or for any precursor on a layer.", "In r²SCAN+rVV10, 39 bound states moved by 0.02 eV on average (1% of the binding), and by 0.2 eV at most. The tops of 34 fastest reactions moved by 0.11 eV (11% of the barrier): four were lower by 0.1 to 0.5 eV, and three were higher, the worst by 0.8 and 1.2 eV. Once a slower reaction's top fell by 0.5 eV, which made it the fastest. Both searches share their potentials and their rules for sites, so they can miss the same path.", "Outside the rates, energies are electronic ones, extrapolated to no smearing, with no zero-point, thermal or entropy terms and no spin–orbit coupling. They hold for this slab and coverage, and the slab's size wasn't varied for this case.", "The face is one ideal slab, without steps, defects or impurities other than any that its description names, and it carries one such molecule in each cell.", "These are calculated steps on ideal slabs, and no forecast of whether or where a film grows, even where the methods agree. A rule that we built on such steps called 22 of 50 published cases of selective deposition rightly (44%), where always saying “no selectivity” gets 25."], "binding": {"value": {"quantity": "adsorption energy, which is negative where it binds. With its sign turned it's the barrier to desorption, if none lies in the way of adsorption", "eV": {"r²SCAN+rVV10": -1.39, "HSE06-D3(BJ)": -1.49, "optB88-vdW": -1.49, "rev-vdW-DF2": -1.17, "ωB97M-V": -1.43}, "agreement": "The slab's 5 methods with dispersion agree on the sign, and span 0.32 eV, or 23% of r²SCAN+rVV10's value."}, "relaxed_poses_above_the_lowest_in_r²SCAN+rVV10_eV": "0.00, 0.00, 0.01, 0.03, 0.08, 0.10, 0.18. These are the relaxations' own energies, before any search for a lower magnetic state.", "held_by": "1 bond between its O and the face's Ti and 1 hydrogen bond between its O and the face's H", "shortest_distances_Å": {"its O to the face's Ti": 2.36, "its O to the face's H": 1.58}, "states": {"the surface alone": {"bonded_neighbours_Å": {"Ti67": "O38 1.79, O109 1.80, O74 1.83, O24 1.86", "H111": "O81 0.97"}, "bader_charges_e": {"Ti67": 2.28, "H111": 0.61}, "gap_eV": {"r²SCAN+rVV10": 3.22, "HSE06-D3(BJ)": 4.4}, "band_edges_from_the_vacuum_eV": {"r²SCAN+rVV10": {"highest_filled": -7.82, "lowest_empty": -4.6}, "HSE06-D3(BJ)": {"highest_filled": -8.55, "lowest_empty": -4.15}}, "dipole_e_Å": 0.3}, "the free molecule": {"bonded_neighbours_Å": {"Si118": "O140 1.63, O135 1.63, O130 1.64, C121 1.85", "O135": "C134 1.42, Si118 1.63", "O140": "C139 1.42, Si118 1.63"}, "bader_charges_e": {"Si118": 3.23, "O135": -1.41, "O140": -1.42}, "homo_lumo_gap_eV": {"r²SCAN+rVV10": 6.5, "HSE06-D3(BJ)": 6.95}}, "the bound molecule": {"bonded_neighbours_Å": {"Ti67": "O109 1.81, O38 1.81, O24 1.86, O74 1.87, O140 2.36", "H111": "O81 1.00", "Si118": "O130 1.63, O135 1.65, O140 1.66, C121 1.85", "O135": "C134 1.44, Si118 1.65", "O140": "C139 1.44, Si118 1.66, Ti67 2.36"}, "bader_charges_e": {"Ti67": 2.31, "H111": 0.66, "Si118": 3.21, "O135": -1.41, "O140": -1.41, "sum over the atoms from the gas": 0.09}, "gap_eV": {"r²SCAN+rVV10": 3.2, "HSE06-D3(BJ)": 4.38}, "dipole_e_Å": 0.86}}, "vibrations": {"method": "r²SCAN+rVV10, harmonic, with imaginary wavenumbers written as negative", "moving_atoms": "C6H17O3Si", "zero_point_energy_less_the_reactants_eV": 0.07, "wavenumbers_per_cm": [3135, 3123, 3115, 3106, 3103, 3088, 3082, 3065, 3063, 3041, 3035, 3013, 3007, 3006, 2998, 2978, 2907, 1511, 1503, 1501, 1497, 1491, 1490, 1486, 1485, 1479, 1472, 1470, 1468, 1443, 1400, 1355, 1328, 1235, 1222, 1211, 1209, 1205, 1181, 1178, 1171, 1097, 1079, 1067, 1043, 1039, 1015, 956, 914, 839, 831, 803, 782, 761, 692, 648, 467, 447, 334, 305, 291, 272, 265, 259, 213, 196, 183, 175, 171, 137, 125, 108, 104, 96, 82, 74, 64, 60, 47, 43, 35]}, "positions_Å": "O24 6.83 7.99 15.63; O38 3.87 8.91 16.42; Ti67 5.12 7.62 16.27; O74 4.52 6.69 14.75; O81 5.76 11.12 15.61; O109 4.95 6.34 17.53; H111 6.59 10.84 16.08; Si118 7.71 9.29 18.10; C119 9.53 5.50 18.55; C120 8.41 6.52 18.45; C121 8.93 7.90 18.02; H122 9.15 4.51 18.83; H123 10.05 5.39 17.60; H124 10.27 5.80 19.30; H125 7.66 6.18 17.73; H126 7.89 6.60 19.41; H127 9.76 8.19 18.67; H128 9.32 7.83 17.00; C129 7.49 11.37 19.78; O130 7.98 10.06 19.51; H131 6.44 11.48 19.48; H132 8.08 12.12 19.25; H133 7.57 11.55 20.85; C134 9.17 10.90 16.49; O135 7.88 10.39 16.88; H136 9.65 10.21 15.79; H137 9.02 11.86 16.01; H138 9.82 11.03 17.36; C139 5.22 8.93 19.16; O140 6.11 8.84 18.03; H141 4.75 7.96 19.29; H142 5.77 9.20 20.06; H143 4.46 9.68 18.94"}, "reactions": [{"sort": "exchange of its OMe with the face's O–H", "equation": "O–H* + Si(nPr)(OMe)₃ → O–Si(nPr)(OMe)₂* + MeOH", "reacting_bonds": {"where_the_path's_search_began": "at an O atom bonded to two Ti, with the proton of a neighbour, an OH bonded to one Ti", "bonds_to_form": ["H111–O135", "Si118–O24"], "bonds_to_break": ["O81–H111", "Si118–O135"]}, "outcome": "Two saddles were found on the path. The product has a lower form, which a learned potential found and DFT relaxed, and the way to it wasn't calculated.", "doubts": ["Some of these results are doubtful; see the notes after them."], "values": [{"quantity": "barrier, from the bound molecule to the highest saddle", "eV": {"r²SCAN+rVV10": 0.61, "HSE06-D3(BJ)": 0.58, "optB88-vdW": 0.57, "rev-vdW-DF2": 0.62, "ωB97M-V": 0.53}, "agreement": "The slab's 5 methods with dispersion span 0.09 eV, or 15% of r²SCAN+rVV10's value."}, {"quantity": "energy of the highest saddle, from the reactants apart", "eV": {"r²SCAN+rVV10": -0.78, "HSE06-D3(BJ)": -0.9, "optB88-vdW": -0.92, "rev-vdW-DF2": -0.55, "ωB97M-V": -0.89}, "agreement": "The slab's 5 methods with dispersion agree on the sign, and span 0.37 eV, or 47% of r²SCAN+rVV10's value."}, {"quantity": "reaction energy with all the products on the surface, from the reactants apart", "eV": {"r²SCAN+rVV10": -0.82, "HSE06-D3(BJ)": -0.93, "optB88-vdW": -0.94, "rev-vdW-DF2": -0.57, "ωB97M-V": -0.92}, "agreement": "The slab's 5 methods with dispersion agree on the sign, and span 0.37 eV, or 45% of r²SCAN+rVV10's value."}, {"quantity": "reaction energy with the by-product in the gas, from the reactants apart", "eV": {"r²SCAN+rVV10": -0.36, "HSE06-D3(BJ)": -0.6, "optB88-vdW": -0.44, "rev-vdW-DF2": -0.19, "ωB97M-V": -0.47}, "agreement": "The slab's 5 methods with dispersion agree on the sign, and span 0.41 eV, or 114% of r²SCAN+rVV10's value."}, {"quantity": "the same, with the product in its settled form", "eV": {"r²SCAN+rVV10": -0.53, "HSE06-D3(BJ)": -0.76, "optB88-vdW": -0.63, "rev-vdW-DF2": -0.39, "ωB97M-V": -0.63}, "agreement": "The slab's 5 methods with dispersion agree on the sign, and span 0.37 eV, or 70% of r²SCAN+rVV10's value."}, {"quantity": "desorption energy of the by-product, which includes the surface's relaxation afterwards, with no barrier searched for", "eV": {"r²SCAN+rVV10": 0.46, "HSE06-D3(BJ)": 0.33, "optB88-vdW": 0.5, "rev-vdW-DF2": 0.38, "ωB97M-V": 0.45}, "agreement": "The slab's 5 methods with dispersion agree on the sign, and span 0.17 eV, or 37% of r²SCAN+rVV10's value."}], "notes": ["Where two minima follow each other on the path, the saddle between them wasn't located. They can differ in conformation or in bonding."], "states": [{"state": "the path's start", "is": "a minimum", "energy_eV": -1.39, "lengths_Å": {"H111–O135": 1.58, "Si118–O24": 2.93, "O81–H111": 1.0, "Si118–O135": 1.65}, "other_bonds_since_the_reactants": "Ti67–O140 formed"}, {"state": "intermediate 1", "is": "a minimum", "energy_eV": -1.39, "lengths_Å": {"H111–O135": 1.58, "Si118–O24": 2.93, "O81–H111": 1.0, "Si118–O135": 1.65}, "bonded_neighbours_Å": {"O24": "Ti13 1.78, Ti67 1.86", "O81": "H111 1.00, Ti73 1.78", "H111": "O81 1.00", "Si118": "O130 1.63, O135 1.65, O140 1.66, C121 1.85", "O135": "C134 1.44, Si118 1.65"}, "bader_charges_e": {"O24": -1.12, "O81": -1.18, "H111": 0.66, "Si118": 3.21, "O135": -1.41}, "gap_eV": {"r²SCAN+rVV10": 3.2, "HSE06-D3(BJ)": 4.38}, "dipole_e_Å": 0.86, "other_bonds_since_the_reactants": "Ti67–O140 formed"}, {"state": "saddle 1", "is": "a saddle", "energy_eV": -1.1, "lengths_Å": {"H111–O135": 1.63, "Si118–O24": 2.05, "O81–H111": 1.0, "Si118–O135": 1.71}, "angles_deg": {"O81–H111–O135": 167, "Si118–O135–H111": 105, "O135–Si118–O24": 78}, "imaginary_wavenumber_per_cm": 39, "bonded_neighbours_Å": {"O24": "Ti13 1.86, Ti67 1.94, Si118 2.05", "O81": "H111 1.00, Ti73 1.80", "H111": "O81 1.00", "Si118": "O130 1.68, O140 1.71, O135 1.71, O24 2.05, C121 1.85", "O135": "C134 1.44, Si118 1.71"}, "bader_charges_e": {"O24": -1.26, "O81": -1.17, "H111": 0.64, "Si118": 3.21, "O135": -1.39}, "gap_eV": {"r²SCAN+rVV10": 2.76, "HSE06-D3(BJ)": 4.06}, "dipole_e_Å": 0.71, "other_bonds_since_the_reactants": "Ti67–O140 formed"}, {"state": "intermediate 2", "is": "a minimum", "energy_eV": -1.34, "lengths_Å": {"H111–O135": 2.37, "Si118–O24": 1.71, "O81–H111": 1.0, "Si118–O135": 1.77}, "other_bonds_since_the_reactants": "Ti13–O135 and Ti67–O140 formed"}, {"state": "intermediate 3", "is": "a minimum", "energy_eV": -1.1, "lengths_Å": {"H111–O135": 1.04, "Si118–O24": 1.7, "O81–H111": 1.46, "Si118–O135": 1.98}, "other_bonds_since_the_reactants": "Ti67–O140 formed"}, {"state": "saddle 2", "is": "a saddle", "energy_eV": -0.78, "lengths_Å": {"H111–O135": 0.97, "Si118–O24": 1.65, "O81–H111": 2.22, "Si118–O135": 3.25}, "angles_deg": {"O81–H111–O135": 141, "Si118–O135–H111": 89, "O135–Si118–O24": 79}, "imaginary_wavenumber_per_cm": 45, "bonded_neighbours_Å": {"O24": "Si118 1.65, Ti13 1.94, Ti67 2.21", "O81": "Ti73 1.66", "H111": "O135 0.97", "Si118": "O130 1.61, O24 1.65, O140 1.69, C121 1.85", "O135": "H111 0.97, C134 1.43"}, "bader_charges_e": {"O24": -1.48, "O81": -1.0, "H111": 0.59, "Si118": 3.2, "O135": -1.16}, "gap_eV": {"r²SCAN+rVV10": 3.01, "HSE06-D3(BJ)": 4.31}, "dipole_e_Å": 1.19, "other_bonds_since_the_reactants": "Ti67–O140 formed"}, {"state": "the path's end", "is": "a minimum", "energy_eV": -0.82, "lengths_Å": {"H111–O135": 0.97, "Si118–O24": 1.64, "O81–H111": 2.38, "Si118–O135": 3.84}, "bonded_neighbours_Å": {"O24": "Si118 1.64, Ti13 1.95, Ti67 2.22", "O81": "Ti73 1.66", "H111": "O135 0.97", "Si118": "O130 1.61, O24 1.64, O140 1.68, C121 1.85", "O135": "H111 0.97, C134 1.44, Ti7 2.46"}, "bader_charges_e": {"O24": -1.49, "O81": -1.0, "H111": 0.59, "Si118": 3.2, "O135": -1.15}, "gap_eV": {"r²SCAN+rVV10": 3.15, "HSE06-D3(BJ)": 4.32}, "dipole_e_Å": 1.27, "other_bonds_since_the_reactants": "Ti7–O135 and Ti67–O140 formed"}, {"state": "the surface after the step", "is": "a minimum", "lengths_Å": {"Si118–O24": 1.67}, "bonded_neighbours_Å": {"O24": "Si118 1.67, Ti13 1.95, Ti67 2.07", "O81": "Ti73 1.65", "Si118": "O130 1.60, O140 1.65, O24 1.67, C121 1.84"}, "bader_charges_e": {"O24": -1.46, "O81": -0.98, "Si118": 3.21}, "gap_eV": {"r²SCAN+rVV10": 3.08, "HSE06-D3(BJ)": 4.3}, "band_edges_from_the_vacuum_eV": {"r²SCAN+rVV10": {"highest_filled": -7.06, "lowest_empty": -3.98}, "HSE06-D3(BJ)": {"highest_filled": -7.83, "lowest_empty": -3.52}}, "dipole_e_Å": 0.83, "other_bonds_since_the_reactants": "Ti67–O140 formed"}, {"state": "the leaving gas", "is": "a molecule of CH₄O", "lengths_Å": {"H111–O135": 0.96}, "bonded_neighbours_Å": {"H111": "O135 0.96", "O135": "H111 0.96, C134 1.42"}, "bader_charges_e": {"H111": 0.56, "O135": -1.11}, "homo_lumo_gap_eV": {"r²SCAN+rVV10": 6.42, "HSE06-D3(BJ)": 7.07}}, {"state": "the settled product", "bonded_neighbours_Å": {"O24": "Si118 1.66, Ti13 1.97, Ti67 2.06", "O81": "Ti73 1.65", "Si118": "O130 1.62, O140 1.66, O24 1.66, C121 1.84"}, "bader_charges_e": {"O24": -1.47, "O81": -0.99, "Si118": 3.21}, "gap_eV": {"r²SCAN+rVV10": 3.2, "HSE06-D3(BJ)": 4.39}, "dipole_e_Å": 0.8}], "vibrations_at_its_top": {"method": "r²SCAN+rVV10, harmonic, with imaginary wavenumbers written as negative", "moving_atoms": "C6H17O5Si", "zero_point_energy_less_the_reactants_eV": 0.1, "wavenumbers_per_cm": [3680, 3152, 3121, 3116, 3105, 3092, 3089, 3086, 3062, 3055, 3043, 3034, 3014, 3011, 3009, 2992, 2990, 1515, 1510, 1504, 1496, 1491, 1487, 1485, 1480, 1478, 1474, 1467, 1463, 1447, 1394, 1359, 1349, 1332, 1236, 1224, 1213, 1200, 1182, 1180, 1175, 1163, 1081, 1073, 1067, 1043, 1023, 1012, 916, 902, 820, 816, 793, 756, 694, 661, 609, 523, 431, 399, 344, 322, 301, 273, 265, 258, 235, 230, 210, 202, 192, 172, 159, 154, 150, 132, 129, 120, 105, 96, 89, 83, 77, 65, 51, 44, -35]}, "positions_Å": {"saddle 2": "Ti13 7.27 8.36 13.96; O24 6.71 8.08 15.79; Ti67 4.71 7.28 16.29; Ti73 5.41 10.80 13.88; O81 5.77 11.09 15.47; H111 7.97 11.28 15.67; Si118 7.18 8.44 17.33; C119 10.54 6.38 18.82; C120 9.11 6.63 18.40; C121 8.92 8.02 17.75; H122 10.64 5.41 19.31; H123 11.21 6.38 17.96; H124 10.89 7.14 19.53; H125 8.78 5.86 17.70; H126 8.45 6.55 19.27; H127 9.30 8.80 18.43; H128 9.52 8.10 16.84; C129 7.19 11.05 18.33; O130 6.63 9.80 18.00; H131 6.72 11.40 19.25; H132 6.99 11.77 17.53; H133 8.27 10.98 18.49; C134 9.89 11.49 16.12; O135 8.77 10.73 15.67; H136 10.75 10.82 16.14; H137 10.10 12.33 15.46; H138 9.73 11.88 17.14; C139 5.56 7.38 19.30; O140 6.05 7.34 17.95; H141 4.97 6.48 19.46; H142 6.41 7.40 19.99; H143 4.94 8.27 19.44", "the surface after the step": "Ti13 7.38 8.37 13.74; O24 6.95 8.05 15.62; Ti67 5.02 7.66 16.25; Ti73 5.40 10.77 13.91; O81 5.57 10.93 15.54; Si118 7.65 8.80 16.93; C119 9.46 5.47 18.79; C120 8.34 6.39 18.31; C121 8.89 7.72 17.78; H122 9.06 4.53 19.17; H123 10.14 5.24 17.97; H124 10.03 5.94 19.59; H125 7.78 5.88 17.52; H126 7.63 6.58 19.12; H127 9.35 8.29 18.59; H128 9.70 7.51 17.06; C129 9.44 10.83 16.35; O130 8.16 10.29 16.69; H131 10.09 10.85 17.23; H132 9.28 11.85 16.00; H133 9.93 10.24 15.57; C139 5.76 9.51 18.89; O140 6.20 8.82 17.72; H141 5.04 8.87 19.41; H142 6.61 9.72 19.54; H143 5.28 10.44 18.59"}, "notes_on_the_results": {"doubts": ["O81–H111 parted between intermediate 2 and intermediate 3, where no saddle was located, so the saddles given are those of other parts of the step.", "At saddle 2 none of the step's own bonds is clearly forming or breaking: each is either well beyond a bond's length or little changed by the unstable mode, in which O135 moves most. So it's either a very loose saddle or that of another motion on the way, such as a group's turning. Values that rest on it are this path's, and a better path may lie lower."]}}, {"sort": "scission of its Si–OMe bond", "equation": "Si(nPr)(OMe)₃ → Si(nPr)(OMe)₂* + OMe*", "outcome": "DFT joined no sound path from the reactants to the product. A proposed top converged to a saddle, which wasn't followed down, and is given as an approximate top. The products, and any doubts or notes on a saddle, are those of another path, which began past a higher top.", "doubts": ["Some of these results are doubtful; see the notes after them."], "values": [{"quantity": "barrier, from the bound molecule to the approximate top", "eV": {"r²SCAN+rVV10": 0.62, "HSE06-D3(BJ)": 0.77, "optB88-vdW": 0.73, "rev-vdW-DF2": 0.67, "ωB97M-V": 0.62}, "agreement": "The slab's 5 methods with dispersion span 0.15 eV, or 24% of r²SCAN+rVV10's value."}, {"quantity": "energy of the approximate top, from the reactants apart", "eV": {"r²SCAN+rVV10": -0.77, "HSE06-D3(BJ)": -0.71, "optB88-vdW": -0.76, "rev-vdW-DF2": -0.5, "ωB97M-V": -0.81}, "agreement": "The slab's 5 methods with dispersion agree on the sign, and span 0.31 eV, or 40% of r²SCAN+rVV10's value."}, {"quantity": "reaction energy with all the products on the surface, from the reactants apart", "eV": {"r²SCAN+rVV10": -1.61, "HSE06-D3(BJ)": -1.63, "optB88-vdW": -1.65, "rev-vdW-DF2": -1.31, "ωB97M-V": -1.62}, "agreement": "The slab's 5 methods with dispersion agree on the sign, and span 0.34 eV, or 21% of r²SCAN+rVV10's value."}], "states": [{"state": "the approximate top", "lengths_Å": {"Si118–O115": 2.34, "O135–Ti100": 2.17, "Si118–O135": 1.72, "O115–Ti100": 1.88}, "bonded_neighbours_Å": {"Ti100": "O11 1.81, O115 1.88, O71 1.89, O89 1.90, O135 2.17, O50 2.21", "O115": "H116 0.96, Ti100 1.88", "Si118": "O130 1.64, O140 1.70, O135 1.72, C121 1.87", "O135": "C134 1.44, Si118 1.72, Ti100 2.17"}, "bader_charges_e": {"Ti100": 2.36, "O115": -1.19, "Si118": 3.17, "O135": -1.37}, "gap_eV": {"r²SCAN+rVV10": 2.91, "HSE06-D3(BJ)": 4.08}, "dipole_e_Å": 0.93}, {"state": "the path's end", "is": "a minimum", "energy_eV": -1.61, "lengths_Å": {"Si118–O115": 1.67, "O135–Ti100": 1.79, "Si118–O135": 3.59, "O115–Ti100": 2.13}, "bonded_neighbours_Å": {"Ti100": "O135 1.79, O71 1.91, O89 1.92, O11 2.01, O50 2.02, O115 2.13", "O115": "H116 0.97, Si118 1.67, Ti100 2.13", "Si118": "O130 1.62, O140 1.66, O115 1.67, C121 1.84", "O135": "C134 1.40, Ti100 1.79"}, "bader_charges_e": {"Ti100": 2.37, "O115": -1.43, "Si118": 3.21, "O135": -1.11, "sum over the atoms from the gas": 0.43}, "gap_eV": {"r²SCAN+rVV10": 2.96, "HSE06-D3(BJ)": 4.19}, "dipole_e_Å": 1.07, "other_bonds_since_the_reactants": "Ti28–O140 formed"}], "notes_on_the_results": {"doubts": ["Its saddle is DFT's version of a proposed path's top, and wasn't joined to the reactants and the product, so a higher one may lie on the way."]}}], "rates": {"about": "Rates are by transition-state theory, from each named method's energies on r²SCAN+rVV10's structures, with a value for each temperature. The spread is the range of the methods' logarithms. rev-vdW-DF2 and optB88-vdW are close kin, so their agreement shows little. Gases are ideal, with their translation, rigid rotation, symmetry number and spin. Calculated vibrations are r²SCAN+rVV10's harmonic ones, of the whole molecule and of the surface's light atoms that it engages. A small imaginary one counts as real, and any under 50 cm⁻¹ is raised to that. Every site is taken to cover 0.2 nm², to match the calculated one, to ignore its neighbours and to trap each molecule that strikes it while it's empty. Desorption follows from that by detailed balance. “At once” marks a constant over kT/h, about 10¹³ s⁻¹, where this theory fails and no spread is given. A reaction's rate is how fast an unreacted site is converted for good, if that were its only reaction. A product can fall back until its by-product leaves, or until a further step uses it up, which is assumed to take a second. Only the time that a site spends unreacted is counted, so a rate can exceed that step's. The rate includes the wait for a molecule, so it can't exceed the collisions, and methods that all reach that limit may still differ on the barrier. Tunnelling, other conformers and a weakly bound molecule's free gliding are left out, so the spread isn't the whole error. These are single steps on an ideal face, and not rates of growth.", "celsius": [150, 250, 350, 450], "gas_pressure_Pa": 10, "log10_collisions_with_a_site_per_second": [4.3, 4.3, 4.2, 4.2], "the_whole_molecule": {"vibrations": "calculated", "entropy_of_adsorption_J_per_mol_K_at_250_C_and_1_bar": -238, "desorption": {"log10_prefactor_per_second_at_250_C": 20.5, "arrhenius_activation_energy_eV_at_250_C": {"r²SCAN+rVV10": 1.29, "rev-vdW-DF2": 1.06, "optB88-vdW": 1.38, "HSE06-D3(BJ)": 1.38, "ωB97M-V": 1.32}, "log10_rate_constant_per_second": {"r²SCAN+rVV10": [5.1, 8.1, 10.0, 11.4], "rev-vdW-DF2": [7.8, 10.2, 11.9, 13.0], "optB88-vdW": [4.0, 7.2, 9.3, 10.8], "HSE06-D3(BJ)": [4.0, 7.2, 9.3, 10.8], "ωB97M-V": [4.7, 7.7, 9.7, 11.2], "spread": [3.8, 3.0, 2.6, 2.2]}}, "log10_share_of_sites_taken_if_it_did_not_react": {"r²SCAN+rVV10": [-0.9, -3.8, -5.8, -7.3], "rev-vdW-DF2": [-3.5, -6.0, -7.6, -8.8], "optB88-vdW": [-0.2, -2.9, -5.1, -6.6], "HSE06-D3(BJ)": [-0.2, -2.9, -5.1, -6.6], "ωB97M-V": [-0.5, -3.5, -5.5, -7.0], "spread": [3.3, 3.1, 2.5, 2.2]}}, "reactions": [{"equation": "O–H* + Si(nPr)(OMe)₃ → O–Si(nPr)(OMe)₂* + MeOH", "vibrations": "calculated", "over_its_transition_state_from_the_bound_molecule": {"log10_prefactor_per_second_at_250_C": 12.6, "arrhenius_activation_energy_eV_at_250_C": {"r²SCAN+rVV10": 0.66, "rev-vdW-DF2": 0.66, "optB88-vdW": 0.62, "HSE06-D3(BJ)": 0.63, "ωB97M-V": 0.58}, "log10_rate_constant_per_second": {"r²SCAN+rVV10": [4.7, 6.2, 7.3, 8.0], "rev-vdW-DF2": [4.7, 6.2, 7.2, 8.0], "optB88-vdW": [5.2, 6.6, 7.6, 8.3], "HSE06-D3(BJ)": [5.1, 6.5, 7.5, 8.2], "ωB97M-V": [5.7, 7.0, 7.9, 8.5], "spread": [1.0, 0.8, 0.7, 0.5]}}, "log10_reverse_rate_constant_per_second": {"r²SCAN+rVV10": [12.2, 12.3, 12.4, 12.4], "rev-vdW-DF2": [12.5, 12.5, 12.5, 12.6], "optB88-vdW": [12.5, 12.5, 12.5, 12.5], "HSE06-D3(BJ)": [12.4, 12.4, 12.5, 12.5], "ωB97M-V": [12.4, 12.5, 12.5, 12.5], "spread": [0.3, 0.2, 0.1, 0.2]}, "desorption_of_its_by_product": {"log10_rate_constant_per_second": {"r²SCAN+rVV10": ["at once", "at once", "at once", "at once"], "rev-vdW-DF2": ["at once", "at once", "at once", "at once"], "optB88-vdW": [12.7, "at once", "at once", "at once"], "HSE06-D3(BJ)": ["at once", "at once", "at once", "at once"], "ωB97M-V": ["at once", "at once", "at once", "at once"]}}, "log10_chance_that_a_colliding_molecule_reacts_before_it_leaves": {"r²SCAN+rVV10": [-0.6, -1.8, -2.8, -3.5], "rev-vdW-DF2": [-3.1, -4.0, -4.6, -5.0], "optB88-vdW": [0.0, -0.6, -1.7, -2.5], "HSE06-D3(BJ)": [0.0, -0.7, -1.8, -2.6], "ωB97M-V": [0.0, -0.8, -1.9, -2.7], "spread": [3.1, 3.4, 2.9, 2.5]}, "log10_rate_per_site_per_second_if_it_were_the_only_reaction": {"r²SCAN+rVV10": [3.7, 2.4, 1.4, 0.7], "rev-vdW-DF2": [1.2, 0.2, -0.4, -0.9], "optB88-vdW": [4.2, 3.6, 2.5, 1.7], "HSE06-D3(BJ)": [4.2, 3.5, 2.4, 1.6], "ωB97M-V": [4.2, 3.5, 2.4, 1.5], "spread": [3.0, 3.4, 2.9, 2.6]}}, {"equation": "Si(nPr)(OMe)₃ → Si(nPr)(OMe)₂* + OMe*", "note": "An approximate top stands in for its transition state, so its rate is rough. By r²SCAN+rVV10 at 150 °C its product mostly falls back, so its rate rests on the assumed further step, and would be higher if that is quicker.", "vibrations": "calculated", "over_its_transition_state_from_the_bound_molecule": {"log10_prefactor_per_second_at_250_C": 11.1, "log10_rate_constant_per_second": {"r²SCAN+rVV10": [3.3, 4.8, 5.8, 6.5], "rev-vdW-DF2": [2.7, 4.3, 5.4, 6.2], "optB88-vdW": [2.1, 3.8, 5.0, 5.8], "HSE06-D3(BJ)": [1.5, 3.4, 4.6, 5.5], "ωB97M-V": [3.3, 4.8, 5.8, 6.6], "spread": [1.8, 1.4, 1.2, 1.1]}}, "log10_rate_per_site_per_second_if_it_were_the_only_reaction": {"r²SCAN+rVV10": [0.9, -2.4, -4.8, -6.4], "rev-vdW-DF2": [-2.6, -5.3, -7.2, -8.5], "optB88-vdW": [1.0, -2.0, -4.4, -6.1], "HSE06-D3(BJ)": [0.6, -2.3, -4.6, -6.3], "ωB97M-V": [0.9, -2.4, -4.7, -6.3], "spread": [3.6, 3.3, 2.8, 2.4]}}]}, "notes_on_the_results": {"doubts": ["This is one patch of 1.5 nm² of one glass, whose sites differ from each other and from other patches'. It has a hollow about 5 Å deep. In r²SCAN+rVV10 its three water molecules gain 1.35, 1.05 and 0.44 eV in turn, so the last is too weakly bound to stay even in moist air, and the second would probably desorb in a hot, dry reactor."]}, "run_times": ["placing of the adsorbate's starts, by geometry alone: 6 s on 4 vCPUs (Intel Xeon).", "relaxations with a learned potential, and not DFT, 2 runs (143 atoms): 4 to 93 s each on one shared H100.", "anneals by molecular dynamics, and relaxations with a learned potential, and not DFT, 3 runs (137 to 143 atoms): 40 to 80 s each on one shared H100.", "search for poses with the learned potential PET-MAD-S 1.6.0 and D3 (143 atoms): 1,563 s on 16 vCPUs (AMD EPYC).", "r²SCAN+rVV10 relaxation, with the learned potential PET-MAD choosing the steps, 15 runs (117 to 143 atoms): 66 to 298 s each on 16 vCPUs (AMD EPYC, Intel Xeon).", "r²SCAN+rVV10 single point, with a search for lower electronic states, 20 runs (117 to 143 atoms): 96 to 276 s each on 16 vCPUs (AMD EPYC, Intel Xeon).", "r²SCAN+rVV10 relaxation of a molecule in the DFT code, with the learned potential PET-MAD choosing the steps, 2 runs (6 to 26 atoms): 40 to 47 s each on 8 vCPUs (AMD EPYC, Intel Xeon).", "r²SCAN+rVV10 single point of a molecule in the DFT code, with a search for lower electronic states, 2 runs (6 to 26 atoms): 25 to 46 s each on 8 vCPUs (AMD EPYC).", "search for the step's paths with the learned potential PET-MAD and D3(BJ), 2 runs (143 atoms): 8,778 to 15,580 s each on 16 vCPUs (AMD EPYC).", "first guesses at the step's saddles with the learned potential PET-MAD and D3(BJ), 2 runs (143 atoms): 793 to 825 s each on 16 vCPUs (AMD EPYC).", "searches for saddles and their ends with a learned potential, and not DFT, 6 runs (143 atoms): 14 to 556 s each on one shared H100.", "turning groups about their bonds, with no energies, 2 runs: 2 s each on 4 vCPUs (AMD EPYC).", "checks of the proposed structures with the learned potential PET-MAD and D3(BJ), 2 runs (143 atoms): 696 to 1,197 s each on 8 vCPUs (AMD EPYC).", "r²SCAN+rVV10 search for saddles and their ends in the DFT code, with the learned potential PET-MAD choosing the steps, 3 runs (143 atoms): 1,958 to 4,829 s each on 16 vCPUs (AMD EPYC, Intel Xeon).", "rev-vdW-DF2 single point of a molecule in the DFT code, with a search for lower electronic states, 2 runs (6 to 26 atoms): 24 to 29 s each on 8 vCPUs (AMD EPYC).", "optB88-vdW single point of a molecule in the DFT code, with a search for lower electronic states, 2 runs (6 to 26 atoms): 24 to 28 s each on 8 vCPUs (AMD EPYC).", "HSE06-D3(BJ) single point of a molecule in the DFT code, with a search for lower electronic states (26 atoms): 13 s on one H200.", "ωB97M-V single point of a molecule in the DFT code, with a search for lower electronic states (26 atoms): 20 s on one H200.", "rev-vdW-DF2 single point, with a search for lower electronic states, 3 runs (117 to 143 atoms): 49 to 115 s each on 16 vCPUs (AMD EPYC, Intel Xeon).", "optB88-vdW single point, with a search for lower electronic states, 3 runs (117 to 143 atoms): 92 to 106 s each on 16 vCPUs (AMD EPYC, Intel Xeon).", "HSE06-D3(BJ) single point, with a search for lower electronic states, 2 runs (117 to 137 atoms): 17 to 23 s each on one H200.", "ωB97M-V single point, with a search for lower electronic states, 2 runs (117 to 137 atoms): 44 to 57 s each on one H200.", "rev-vdW-DF2 single points on 3 structures in the DFT code, with a search for lower electronic states (143 atoms): 289 s on 16 vCPUs (AMD EPYC).", "optB88-vdW single points on 3 structures in the DFT code, with a search for lower electronic states (143 atoms): 270 s on 16 vCPUs (AMD EPYC).", "HSE06-D3(BJ) single points on 3 structures in the DFT code, with a search for lower electronic states (143 atoms): 59 s on one H200.", "ωB97M-V single points on 3 structures in the DFT code, with a search for lower electronic states (143 atoms): 160 s on one H200.", "HSE06-D3(BJ) single point of a molecule in the DFT code, with a search for lower electronic states (6 atoms): 24 s on 8 vCPUs (AMD EPYC).", "ωB97M-V single point of a molecule in the DFT code, with a search for lower electronic states (6 atoms): 94 s on 8 vCPUs (AMD EPYC).", "rev-vdW-DF2 single points on 5 structures in the DFT code, with a search for lower electronic states (143 atoms): 510 s on 16 vCPUs (AMD EPYC).", "optB88-vdW single points on 5 structures in the DFT code, with a search for lower electronic states (143 atoms): 444 s on 16 vCPUs (AMD EPYC).", "HSE06-D3(BJ) single points on 5 structures in the DFT code, with a search for lower electronic states (143 atoms): 127 s on one H200.", "ωB97M-V single points on 5 structures in the DFT code, with a search for lower electronic states (143 atoms): 299 s on one H200.", "r²SCAN+rVV10 force constants by finite differences in the DFT code, 19 runs (117 to 143 atoms): 161 to 3,451 s each on 16 vCPUs (AMD EPYC, Intel Xeon).", "r²SCAN+rVV10 force constants by finite differences in the DFT code, 2 runs (6 to 26 atoms): 350 to 1,872 s each on 8 vCPUs (AMD EPYC, Intel Xeon).", "HSE06-D3(BJ) single point, with a search for lower electronic states (143 atoms): 678 s on 16 vCPUs (Intel Xeon).", "ωB97M-V single point, with a search for lower electronic states (143 atoms): 2,408 s on 16 vCPUs (Intel Xeon)."]}